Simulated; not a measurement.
{"formula": "BaSr3Sb2O", "space_group": "I4mm", "property": "Raman spectrum", "method": {"name": "harmonic modes at Γ, from force constants by displacements in r²SCAN+rVV10, and Born charges and Raman tensors by perturbation theory in r²SCAN, with Placzek's formula for a powder's areas at 532 nm and 300 K, off resonance", "program": "The DFT code, with our own scripts for the modes, their symmetries and their areas", "known_error": "In our tests on 40 insulators, half of 110 measured Raman lines were met within 1.4%, and nine in ten within 7%; the line of largest area was the one that is measured strongest in 8 of 10 crystals (whose spectra we took from memory), and no efficiency was set against a measured one."}, "notes": ["Strongest means of largest area. Widths aren't calculated, and a narrow line may stand taller.", "Only a few kinds of bond are examined in naming a mode's motion, so it may also stretch others.", "The values leave out spin–orbit coupling.", "The remaining notes are on the crystal's structure and ground state.", "Without spin–orbit coupling, a narrow gap in r²SCAN+rVV10 of a compound of Sb, Te, Hg or Tl can be too wide as well as too narrow.", "With spin–orbit coupling a gap in r²SCAN+rVV10 is usually too narrow, so it needn't be nearer the real one than the gap without."], "caution": "Some of these results are doubtful; see the notes after them.", "values": {"lines_allowed_by_symmetry": 12, "strongest_line_cm-1": 87, "strongest_line_percent_of_area": 22, "strongest_line_efficiency_1e-9_per_cm_per_sr": 330, "total_efficiency_1e-9_per_cm_per_sr": 1500, "lines": [{"frequency_cm-1": 61, "symmetry": "E", "area_percent_of_strongest": 8, "kinetic_energy_and_motion": "Ba 45%, Sb 40%"}, {"frequency_cm-1": 87, "symmetry": "E", "area_percent_of_strongest": 72, "kinetic_energy_and_motion": "Sr 71%, Sb 18%"}, {"frequency_cm-1": 87, "symmetry": "A1", "area_percent_of_strongest": 100, "kinetic_energy_and_motion": "Ba 68%"}, {"frequency_cm-1": 95, "symmetry": "B1", "area_percent_of_strongest": 3, "kinetic_energy_and_motion": "Sr 100%"}, {"frequency_cm-1": 99, "symmetry": "E", "area_percent_of_strongest": 88, "kinetic_energy_and_motion": "Sb 54%, Sr 36%"}, {"frequency_cm-1": 103, "symmetry": "E", "area_percent_of_strongest": 91, "kinetic_energy_and_motion": "Sb 50%, Sr 36%"}, {"frequency_cm-1": 104, "symmetry": "A1", "area_percent_of_strongest": 8, "kinetic_energy_and_motion": "Sb 56%, Sr 43%"}, {"frequency_cm-1": 126, "symmetry": "A1", "area_percent_of_strongest": 6, "kinetic_energy_and_motion": "Sb 83%"}, {"frequency_cm-1": 139, "symmetry": "A1", "area_percent_of_strongest": 18, "kinetic_energy_and_motion": "Sr 81%"}, {"frequency_cm-1": 158, "symmetry": "E", "area_percent_of_strongest": 4, "kinetic_energy_and_motion": "Sr 97%"}, {"frequency_cm-1": 250, "symmetry": "A1", "area_percent_of_strongest": 44, "kinetic_energy_and_motion": "O 81%; stretches Sr–O"}, {"frequency_cm-1": 281, "symmetry": "E", "area_percent_of_strongest": 6, "kinetic_energy_and_motion": "O 94%; stretches Sr–O"}], "optical_modes_by_where_symmetry_allows_them": {"Raman": "B1", "Raman and infrared": "5A1 + 6E"}, "mean_electronic_permittivity": 7.38}, "structure": {"cell": {"a": 5, "c": 17.686}, "sites": [["Ba", "2a", 0, 0, 0], ["Sr", "2a", 0, 0, 0.3366], ["Sr", "4b", 0, 0.5, 0.1767], ["Sb", "2a", 0, 0, 0.5397], ["Sb", "2a", 0, 0, 0.8085], ["O", "2a", 0, 0, 0.1905]], "relaxed_in": "r²SCAN+rVV10", "starting_structure": "a calculated one, made by putting other elements into a structure from the Materials Project or the Crystallography Open Database and relaxing it with the learned potential PET-OMat"}, "ground_state": {"method": "r²SCAN+rVV10", "program": "dft", "energy_above_hull_meV_per_atom": 0, "magnetic_order": "none"}, "notes_on_the_results": {"notes": ["The line at 103 cm⁻¹ is 91% as strong as the strongest, so a small error could make them change places.", "A spectrum might not resolve the strongest and the line at 87.0 cm⁻¹. As one line, they would have an efficiency of 561 × 10⁻⁹ per cm and steradian, but only vibrations that symmetry makes equal count as one line here.", "In the vibration at 87 cm⁻¹, with the largest move of an atom taken as 0.1 Å, the first-order changes of length include −0.01 to +0.08 Å for Sr–O (2.51 to 2.58 Å long, and changing most at 2.58), −0.03 to +0.09 Å for Ba–Sb (3.39 to 3.60 Å long, and changing most at 3.39) and −0.02 to +0.02 Å for Sr–Sb (3.42 to 3.59 Å long, and changing most at 3.42).", "For the three strongest lines, the sites with at least 15% of the kinetic energy are: Ba (68%) in the A1 line at 87 cm⁻¹; Sb1 (45%) and Sr2 (31%) in the E line at 103 cm⁻¹; Sb2 (50%) and Sr1 (24%) in the E line at 99 cm⁻¹. An element's sites are numbered in the structure's order.", "With a least direct gap of only 1.09 eV in r²SCAN+rVV10, the Raman strengths are rough, and in our test a gap of 1.2 eV gave ZnO the wrong strongest line. They grow fast as a gap narrows, so any error in the gap shows in them, and a laser of 2.33 eV that is near the real gap, or above it, gives other strengths, by resonance.", "Polar modes are given at their transverse frequencies, with only the Raman area that is scattered within about 15 cm⁻¹ of those. Their longitudinal and oblique waves scatter at other frequencies, up to 320 cm⁻¹, and are left out of the lines, the total and the shares.", "A separate calculation of its harmonic spectrum, by frozen waves, found no imaginary mode at its own wavevectors."]}, "run_times": {"this_property": ["r²SCAN+rVV10 finite-difference Γ-point phonons with their ground state (7 atoms, 100 k-points): 40 s on 16 vCPUs (AMD EPYC).", "r²SCAN DFPT permittivity and Born charges with their ground state (7 atoms, 100 k-points, further k-points of its own for the field's response): 35 s on 16 vCPUs (AMD EPYC).", "r²SCAN DFPT Raman tensors and χ⁽²⁾ with their ground state (7 atoms, 5×5×5 k-mesh, 13×13×13 k-mesh for the density and further k-points of its own for the field's response): 11 min on 16 vCPUs (Intel Xeon).", "Together these used 3.3 vCPU-hours."]}}